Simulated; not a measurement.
{"formula": "Ge(SeO3)2", "space_group": "P2_1/c", "property": "point defect", "of": {"defect": "C on O's site", "site": ["O", "4e", 0.2839, 0.1604, 0.9828]}, "method": {"name": "HSE06 supercell at one k-point, with the atoms held where r²SCAN left them after a search in PBEsol, and corrected for its size", "program": "VASP 6.6.1, with our DFT code for the band gap and the permittivities, and pydefect 0.10.1 for the correction", "known_error": "Only two deep acceptors' levels were checked, which were 0.06 and 0.13 eV deeper than measured."}, "notes": ["The remaining notes are on the crystal's structure and ground state.", "The gap in r²SCAN is typically 20 to 30% too narrow, by our tests."], "caution": "Some of these results are doubtful; see the notes after them.", "structure": {"cell": {"a": 5.067, "b": 6.879, "c": 8.83, "beta": 124.1}, "sites": [["Ge", "2a", 0, 0, 0], ["Se", "4e", 0.3106, 0.1727, 0.7964], ["O", "4e", 0.1951, 0.0891, 0.242], ["O", "4e", 0.2882, 0.7128, 0.5872], ["O", "4e", 0.2839, 0.1604, 0.9828]], "relaxed_in": "r²SCAN", "starting_structure": "a calculated one from the Materials Project"}, "values": {"host_band_gap_eV": 5.83, "stable_charges": null, "transition_levels": [{"charges": "+4/+3", "above_valence_band_eV": 0.31, "below_conduction_band_eV": 5.52}, {"charges": "+3/+1", "above_valence_band_eV": null, "below_conduction_band_eV": null}, {"charges": "+1/-1", "above_valence_band_eV": null, "below_conduction_band_eV": null}, {"charges": "-1/-2", "above_valence_band_eV": 4.0, "below_conduction_band_eV": 1.83}]}, "ground_state": {"method": "r²SCAN", "program": "our DFT code", "energy_above_hull_meV_per_atom": 0, "magnetic_order": "none"}, "notes_on_the_results": {"notes": ["Charges from +4 to −2 were calculated, in a supercell of 72 atoms whose images lie 10.1 Å apart. There, at one mean-value k-point, away from Γ, VASP relaxed 29 defect structures with PBEsol, and then, with r²SCAN, the best at each charge that the defect held. A relaxation stops, often at its first step in the second functional, once it is predicted to gain under 4 meV more in the first or 8 meV in the second, and that gain is counted. One that runs out of steps may have up to 50 meV left. The size correction (after Kumagai and Oba) uses a static permittivity of 6.4 to 8.9 by axis. Of three sites it is on the one that is lowest at a charge of −2, by 0.71 and 0.82 eV in PBEsol. Its other charges were started only there, and on another site its levels may differ.", "VASP then ran HSE06 on seven of the defect's structures and on the perfect cell, with the atoms held. Those are the states that were stable in r²SCAN or might become so, and the hybrid hasn't tested any other charge. The valence-band top is the perfect cell's highest level, moved by r²SCAN's step from its k-point to the true top, and the gap of 5.8 eV is HSE06's by our DFT code.", "The study in r²SCAN has these doubts. At a charge of 0 the search missed a lower structure, that of the next charge, so its energy and levels aren't settled. That charge may be the lowest in mid-gap, so the energy there isn't settled. The hybrid ran only on its structures, so a level beside a charge of 0 isn't settled here either.", "At a charge of +2 it was run only without spin, between two states that have spin. So a lower state there may have been missed, and the level that skips it isn't settled.", "As the Fermi level rises through the gap, the defect's charge seems to go from +4 to +3, then +1, then −1, then −2. (+4/+3) lies 0.31 eV above the valence-band top and 5.52 eV below the conduction-band bottom. (+3/+1) isn't settled, and came out 1.97 eV above the valence-band top and 3.85 eV below the conduction-band bottom. It takes more than one electron at once, but there the charge +2 lies 0.08 eV higher, so near that a negative U isn't shown. (+1/−1) isn't settled, and came out 3.35 eV above the valence-band top and 2.47 eV below the conduction-band bottom. It takes more than one electron at once, but there the charge 0 lies 0.01 eV higher, so near that a negative U isn't shown. (−1/−2) lies 4.00 eV above the valence-band top and 1.83 eV below the conduction-band bottom.", "Counting from the valence-band top, the study from r²SCAN's energies, in the same gap, has (+4/+3) at 0.24 eV; (+3/+2) at 1.94 eV; (+2/+1) at 1.96 eV; (+1/−1) at 3.30 eV; (−1/−2) at 4.03 eV. Not all of that study's levels are settled.", "At a charge of −2, it has 1 O at 1.24 Å, 1 Se at 1.86 Å and 1 Ge at 1.98 Å, where O had 1 Se at 1.73 Å and 1 Ge at 1.89 Å, and one O atom has moved 2.6 Å off its site. At a charge of −1, with one unpaired electron and 42% of the atoms' spin on one Ge, it has 1 O at 1.24 Å, 1 Se at 1.89 Å and 1 Ge at 1.99 Å, where O had 1 Se at 1.73 Å and 1 Ge at 1.89 Å, and one O atom has moved 2.7 Å off its site. At a charge of +1, with one unpaired electron and 63% of the atoms' spin on one Se, it has 1 O at 1.18 Å, where O had 1 Se at 1.73 Å and 1 Ge at 1.89 Å (of which 1 Ge is now 2.10 Å away and 1 Se is now 2.15 Å away), and lies 0.9 Å off the site, and 2 O atoms have moved 1.2 to 1.5 Å towards the defect's site. At a charge of +3, with one unpaired electron and 61% of the atoms' spin on one Se, it has 1 O at 1.13 Å, where O had 1 Se at 1.73 Å and 1 Ge at 1.89 Å (of which 1 Ge is now 2.36 Å away and 1 Se is now 3.41 Å away), and lies 0.7 Å off the site, and one Se atom has moved 1.9 Å away from the defect's site. At a charge of +4, it has 1 O at 1.13 Å, where O had 1 Se at 1.73 Å and 1 Ge at 1.89 Å (of which 1 Ge is now 2.31 Å away and 1 Se is now 3.31 Å away), and lies 0.9 Å off the site, and one Se atom has moved 1.7 Å away from the defect's site.", "At a charge of −1, HSE06 leaves a force of 1.4 eV/Å, net of any in the perfect cell, on an atom, so that state might gain up to some tenths of an eV by relaxing.", "No charge more positive than +4 was calculated, though it may reach one, so a level may be missing. Only the nearest neighbours are listed, so longer bonds may be left out.", "In the study in r²SCAN, the last hole at a charge of +4 is bound hardly more deeply, if at all, than one that traps itself in the perfect crystal, which gains 0.59 eV with its self-interaction avoided. So it may belong or pass to the host, and that charge may not be stable. HSE06 often makes so wide a gap too narrow, by a few tenths of an eV or, in the widest, by over 2 eV, so levels may lie further from one edge or both than is given, and one just inside the true gap may be missed."]}, "run_times": {"this_property": ["Our DFT code, r²SCAN single point (18 atoms, 40 k-points): 8 s on 4 vCPUs (AMD EPYC).", "Our DFT code, HSE06 single point with band energies (18 atoms, 24 k-points, bands at 5 k-points): 74 s on 16 vCPUs (AMD EPYC).", "Our DFT code, r²SCAN single point with band energies (18 atoms, 72 k-points, bands at 4 k-points): 12 s on 4 vCPUs (AMD EPYC).", "Our DFT code, r²SCAN DFPT Γ-point phonons, permittivity and Born charges with their ground state (18 atoms, 40 k-points, further k-points of its own for the field's response): 30 s on 16 vCPUs (AMD EPYC).", "pydefect, finite-size charge corrections, 35 runs: 2 to 6 s each on 4 vCPUs, summing to 91 s.", "Its runs, timed or not, include those on the perfect crystal, and the semilocal search for the defect's structures."]}}